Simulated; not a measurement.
{"material": "amorphous Dy₀.₈Al₀.₂O₁.₅ on monolayer MoS₂", "family": "amorphous insulators on monolayer channels", "design": {"channel": "MoS2", "host": "Dy", "guest": "Al", "share": 0.2, "nitrogen": 0}, "what": "band alignment of amorphous Dy₀.₈Al₀.₂O₁.₅ and monolayer MoS₂, as the mean of 15 stacks", "method": "A stack is periodic, with one perfect trigonal prismatic sheet of 12 formula units between the two faces of a film of the insulator. The film was melted and quenched alone by the learned potential PET-MAD, with every mass set to 25 u, and four hydrogens on each face, which extra anions balance (two H₂O in an oxide). Restraints kept it within 21 Å, the anions apart, and each hydrogen on an anion near its face. That potential, with D3's dispersion, laid the sheet on the film and set the stack's height. Then r²SCAN+rVV10 relaxed its atoms for up to about eight steps at Γ, and r²SCAN at one other k-point lined up the sheet and the film's middle by the potentials at their atoms. The insulator's edges are medians over 6 cells of the glass alone, which PET-MAD quenched and r²SCAN relaxed. They are from PBE0 with 1/ε∞ of exact exchange, in one snapshot of PET-MAD's zero-point and 300 K vibrations. The sheet is cut from the 2H crystal, as r²SCAN+rVV10 relaxes that. Its edges are the free sheet's in HSE06, each moved as spin–orbit coupling moves r²SCAN's. The code is our DFT code, but for the crystal, the spin–orbit shifts and the glass's ε∞, which are VASP's. The optical permittivity is from r²SCAN in VASP.", "check_against_measurements": {"summary": "This method failed its check, against 20 barriers for holes by photoemission on MoS₂ and WS₂ of one or more layers. A change of insulator was 1.31 eV off (root mean square), where 0.5 was allowed and predicting no change gives 1.28. The values were 1.0 eV off, and the worst, one each of TiO₂ and ZnO, 2.5 eV. Three changes of channel on silica were 0.95 eV off, against 0.57. Six conduction edges by internal photoemission were from 0.4 eV too low to 1.4 eV too high. These figures are from before hydrogen was tethered to the anions in the melt. The channel's gap, which the barrier for electrons subtracts, is unchecked, as are the density, the permittivity and the bonds.", "properties": {}}, "known_limit": "Where our DFT code holds a lanthanide's 4f shell in the core, it uses pslibrary's PAW files with an added f projector. That projector was set by agreement with VASP, so a repeat in VASP isn't wholly independent.", "caveats": ["The barriers rest on the dipoles of the film's faces, which the potential and the assumed amount of hydrogen set, and the standard errors leave that out. The potential feels no long-range field, and nothing keeps a film unpolarised. So a stack's barriers are for the film's middle, between faces whose own can differ by 2 eV. An insulator that is grown on a sheet may meet it quite differently, and its screening of the sheet's gap isn't included.", "A stack has a gap if r²SCAN gives it over 0.3 eV at its one k-point. The others are averaged in, and the mean is unsound if they are the majority.", "The learned potential treated Dy as Y. DFT has Dy with its 4f shell in the core, so the edges leave out any 4f levels.", "By our own rule, a cell is partly crystallised if its cations' strongest Bragg peak is over half a perfect crystal's. Glassy ones have 0.15 to 0.4 of it, and some lie between.", "The hybrid's gaps of these glasses can miss those of real films by about 2 eV either way. Silica's is 9.9 eV against a measured 8.9 (Afanas'ev and Stesmans, 2000).", "The quick quench leaves defects in some films, such as molecules of water, or silicon with under four anions."], "percent_of_stacks_with_a_gap": 100.0, "channel_gap_ev": 2.088, "values": {"electron_barrier_ev": 3.401, "hole_barrier_ev": 0.244, "insulator_gap_ev": 5.733, "density_g_cm3": 7.389, "optical_permittivity": 3.602}, "standard_errors_of_sampling": {"electron_barrier_ev": 0.119, "hole_barrier_ev": 0.086, "insulator_gap_ev": 0.103, "density_g_cm3": 0.041, "optical_permittivity": 0.019}, "standard_deviation_between_stacks_ev": 0.306, "with_the_glass_edges_from": {"r2scan": {"electron_barrier_ev": 2.8, "hole_barrier_ev": -0.838}, "hse06": {"electron_barrier_ev": 3.125, "hole_barrier_ev": -0.174}, "dielectric_dependent_pbe0_at_rest": {"electron_barrier_ev": 3.544, "hole_barrier_ev": 0.4}}, "partly_crystallised_but_counted_with_the_rest": {"stacks": "1 of 15", "cells_of_the_glass": "0 of 6"}, "estimate_for_four_sheets": {"how": "No such stack was calculated. Four free sheets' edges are placed by the potentials at their outermost sheet's atoms, in the monolayer's line-up. They are from a 6×6 k-mesh, which can widen the gap by about 0.1 eV.", "electron_barrier_ev": 3.409, "hole_barrier_ev": 0.784, "channel_gap_ev": 1.541}, "definitions": "The barrier for holes is the channel's valence edge less the insulator's, and that for electrons is the insulator's conduction edge less the channel's. By our own rule, the glass's valence edge passes over one filled level for every 20 anions, which in oxides usually puts it 0.2 to 0.7 eV under the highest, and with nitrogen can put it further. Its conduction edge passes over up to as many empty levels that are spread over fewer than ten atoms.", "run_times": ["r²SCAN and HSE06 on the channel in our DFT code, 2 runs (3 to 12 atoms): 8 to 30 s each on 16 vCPUs (AMD EPYC, Intel Xeon).", "melt, quench and vibrations of the glass with PET-MAD, 6 runs (100 atoms): 2,158 to 2,478 s each on 4 vCPUs (AMD EPYC).", "r²SCAN relaxation of the glass in our DFT code, 6 runs (100 atoms): 211 to 619 s each on 16 vCPUs (AMD EPYC).", "levels of the glass in our DFT code, once with HSE06 and twice with dielectric-dependent PBE0, 6 runs (100 atoms): 226 to 355 s each on 16 vCPUs (AMD EPYC, Intel Xeon).", "melt and quench of the film with PET-MAD, 16 runs (122 atoms): 1,691 to 2,180 s each on 4 vCPUs (AMD EPYC).", "relaxation of the sheet on the film with PET-MAD and D3, 16 runs (158 atoms): 403 to 738 s each on 4 vCPUs (AMD EPYC).", "r²SCAN+rVV10 relaxation of the stack in our DFT code, 15 runs (158 atoms): 76 to 154 s each on 16 vCPUs (AMD EPYC, Intel Xeon).", "r²SCAN+rVV10 relaxation of the stack in our DFT code, with no result as it stopped with an error, 2 runs: 87 to 173 s each on 16 vCPUs (AMD EPYC)."]}